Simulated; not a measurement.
{"formula": "In4Sn3O12", "space_group": "P1", "property": "electric field gradients and quadrupole couplings", "method": {"name": "r²SCAN", "program": "dft", "known_error": "In our tests on 74 crystals, 83 quadrupole couplings of various elements lay typically 10% from the measured ones, and within 25% four times in five, though small ones can be far off."}, "notes": ["The gradients are for atoms at rest. Vzz is the tensor's principal value of largest size. A coupling is the size of eQVzz/h, for the isotope's tabulated quadrupole moment Q (Stone, IAEA, INDC(NDS)-0833, 2021). A site's number counts its element's sites in the structure's order.", "Spin–orbit coupling is left out, which can move the gradients at and beside In and Sn. In our tests it moved some heavy elements' by next to nothing, and Bi's in Bi₂Se₃ by over half.", "The remaining notes are on the crystal's structure and ground state.", "The gap of an oxide of Zn, Cd, In or tetravalent Sn in r²SCAN is often half the real one."], "caution": "Some of these results are doubtful; see the notes after them.", "values": {"sites": {"In1": {"Vzz_1e21_V_per_m2": 11.9, "asymmetry": 0.49, "Vzz_axis": "at 90° to its shortest bond (to O)", "isotope": "115In", "quadrupole_coupling_size_MHz": 222, "highest_NQR_line_MHz": 36.2}, "In2": {"Vzz_1e21_V_per_m2": 9.39, "asymmetry": 0.4, "Vzz_axis": "at 86° to its shortest bond (to O)", "isotope": "115In", "quadrupole_coupling_size_MHz": 175, "highest_NQR_line_MHz": 28.8}, "In3": {"Vzz_1e21_V_per_m2": 12.9, "asymmetry": 0.84, "Vzz_axis": "at 87° to its shortest bond (to O)", "isotope": "115In", "quadrupole_coupling_size_MHz": 241, "highest_NQR_line_MHz": 37.7}, "In4": {"Vzz_1e21_V_per_m2": 8.99, "asymmetry": 0.47, "Vzz_axis": "at 85° to its shortest bond (to O)", "isotope": "115In", "quadrupole_coupling_size_MHz": 168, "highest_NQR_line_MHz": 27.5}, "In5": {"Vzz_1e21_V_per_m2": 9.39, "asymmetry": 0.46, "Vzz_axis": "at 86° to its shortest bond (to O)", "isotope": "115In", "quadrupole_coupling_size_MHz": 175, "highest_NQR_line_MHz": 28.7}, "In6": {"Vzz_1e21_V_per_m2": 9.77, "asymmetry": 0.29, "Vzz_axis": "at 86° to its shortest bond (to O)", "isotope": "115In", "quadrupole_coupling_size_MHz": 182, "highest_NQR_line_MHz": 30.2}, "In7": {"Vzz_1e21_V_per_m2": 8.7, "asymmetry": 0.75, "Vzz_axis": "at 83° to its shortest bond (to O)", "isotope": "115In", "quadrupole_coupling_size_MHz": 162, "highest_NQR_line_MHz": 25.8}, "In8": {"Vzz_1e21_V_per_m2": -9.57, "asymmetry": 1.0, "isotope": "115In", "quadrupole_coupling_size_MHz": 179, "highest_NQR_line_MHz": 27.2}, "Sn1": {"Vzz_1e21_V_per_m2": 9.84, "asymmetry": 0.57}, "Sn2": {"Vzz_1e21_V_per_m2": 12.2, "asymmetry": 0.62}, "Sn3": {"Vzz_1e21_V_per_m2": 6.86, "asymmetry": 0.89}, "Sn4": {"Vzz_1e21_V_per_m2": 7.26, "asymmetry": 0.73}, "Sn5": {"Vzz_1e21_V_per_m2": 9.49, "asymmetry": 0.63}, "Sn6": {"Vzz_1e21_V_per_m2": 11.3, "asymmetry": 0.28}, "O1": {"Vzz_1e21_V_per_m2": -7.94, "asymmetry": 0.65, "isotope": "17O", "quadrupole_coupling_size_MHz": 4.92, "highest_NQR_line_MHz": 1.38}, "O2": {"Vzz_1e21_V_per_m2": -5.53, "asymmetry": 0.87, "isotope": "17O", "quadrupole_coupling_size_MHz": 3.42, "highest_NQR_line_MHz": 0.925}, "O3": {"Vzz_1e21_V_per_m2": 6.37, "asymmetry": 0.86, "isotope": "17O", "quadrupole_coupling_size_MHz": 3.94, "highest_NQR_line_MHz": 1.07}, "O4": {"Vzz_1e21_V_per_m2": -2.99, "asymmetry": 0.88, "isotope": "17O", "quadrupole_coupling_size_MHz": 1.85, "highest_NQR_line_MHz": 0.5}, "O5": {"Vzz_1e21_V_per_m2": -6.78, "asymmetry": 0.66, "isotope": "17O", "quadrupole_coupling_size_MHz": 4.2, "highest_NQR_line_MHz": 1.17}, "O6": {"Vzz_1e21_V_per_m2": -6.82, "asymmetry": 0.51, "isotope": "17O", "quadrupole_coupling_size_MHz": 4.22, "highest_NQR_line_MHz": 1.21}, "O7": {"Vzz_1e21_V_per_m2": -7.31, "asymmetry": 0.51, "isotope": "17O", "quadrupole_coupling_size_MHz": 4.52, "highest_NQR_line_MHz": 1.3}, "O8": {"Vzz_1e21_V_per_m2": -6.23, "asymmetry": 0.84, "isotope": "17O", "quadrupole_coupling_size_MHz": 3.85, "highest_NQR_line_MHz": 1.05}, "O9": {"Vzz_1e21_V_per_m2": -6.36, "asymmetry": 0.85, "isotope": "17O", "quadrupole_coupling_size_MHz": 3.94, "highest_NQR_line_MHz": 1.07}, "O10": {"Vzz_1e21_V_per_m2": -8.18, "asymmetry": 0.53, "isotope": "17O", "quadrupole_coupling_size_MHz": 5.07, "highest_NQR_line_MHz": 1.45}, "O11": {"Vzz_1e21_V_per_m2": -4.37, "asymmetry": 0.82, "isotope": "17O", "quadrupole_coupling_size_MHz": 2.71, "highest_NQR_line_MHz": 0.737}, "O12": {"Vzz_1e21_V_per_m2": -6.82, "asymmetry": 0.58, "isotope": "17O", "quadrupole_coupling_size_MHz": 4.22, "highest_NQR_line_MHz": 1.2}, "O13": {"Vzz_1e21_V_per_m2": -3.62, "asymmetry": 0.79, "isotope": "17O", "quadrupole_coupling_size_MHz": 2.24, "highest_NQR_line_MHz": 0.614}, "O14": {"Vzz_1e21_V_per_m2": 4.72, "asymmetry": 0.43, "isotope": "17O", "quadrupole_coupling_size_MHz": 2.92, "highest_NQR_line_MHz": 0.847}, "O15": {"Vzz_1e21_V_per_m2": -4.72, "asymmetry": 0.79, "isotope": "17O", "quadrupole_coupling_size_MHz": 2.92, "highest_NQR_line_MHz": 0.8}, "O16": {"Vzz_1e21_V_per_m2": -4.15, "asymmetry": 0.74, "isotope": "17O", "quadrupole_coupling_size_MHz": 2.57, "highest_NQR_line_MHz": 0.709}, "O17": {"Vzz_1e21_V_per_m2": 4.88, "asymmetry": 0.93, "isotope": "17O", "quadrupole_coupling_size_MHz": 3.02, "highest_NQR_line_MHz": 0.808}, "O18": {"Vzz_1e21_V_per_m2": 4.06, "asymmetry": 0.47, "isotope": "17O", "quadrupole_coupling_size_MHz": 2.51, "highest_NQR_line_MHz": 0.724}, "O19": {"Vzz_1e21_V_per_m2": -1.26, "asymmetry": 0.25, "isotope": "17O", "quadrupole_coupling_size_MHz": 0.78, "highest_NQR_line_MHz": 0.231}, "O20": {"Vzz_1e21_V_per_m2": 4.48, "asymmetry": 0.79, "isotope": "17O", "quadrupole_coupling_size_MHz": 2.78, "highest_NQR_line_MHz": 0.76}, "O21": {"Vzz_1e21_V_per_m2": 4.78, "asymmetry": 0.88, "isotope": "17O", "quadrupole_coupling_size_MHz": 2.96, "highest_NQR_line_MHz": 0.797}, "O22": {"Vzz_1e21_V_per_m2": -2.98, "asymmetry": 0.77, "isotope": "17O", "quadrupole_coupling_size_MHz": 1.84, "highest_NQR_line_MHz": 0.506}, "O23": {"Vzz_1e21_V_per_m2": 5.06, "asymmetry": 0.57, "isotope": "17O", "quadrupole_coupling_size_MHz": 3.13, "highest_NQR_line_MHz": 0.889}, "O24": {"Vzz_1e21_V_per_m2": 0.86, "asymmetry": 0.87, "isotope": "17O", "quadrupole_coupling_size_MHz": 0.53, "highest_NQR_line_MHz": 0.143}}}, "structure": {"cell": {"a": 6.214, "b": 6.28, "c": 12.418, "alpha": 99.69, "beta": 99.26, "gamma": 99.4}, "sites": [["In", "1a", 0, 0, 0], ["In", "1a", 0.0014, 0.0001, 0.5053], ["In", "1a", 0.0874, 0.2599, 0.2806], ["In", "1a", 0.2528, 0.5538, 0.0445], ["In", "1a", 0.5366, 0.1795, 0.6495], ["In", "1a", 0.7051, 0.4706, 0.9129], ["In", "1a", 0.7098, 0.4728, 0.4164], ["In", "1a", 0.79, 0.7312, 0.6952], ["Sn", "1a", 0.0821, 0.2639, 0.7804], ["Sn", "1a", 0.2546, 0.5438, 0.5466], ["Sn", "1a", 0.3961, 0.8681, 0.8461], ["Sn", "1a", 0.3989, 0.8659, 0.3477], ["Sn", "1a", 0.5314, 0.1893, 0.147], ["Sn", "1a", 0.7909, 0.7311, 0.1917], ["O", "1a", 0.0806, 0.9118, 0.2917], ["O", "1a", 0.0861, 0.9382, 0.8072], ["O", "1a", 0.2168, 0.2991, 0.6443], ["O", "1a", 0.2191, 0.2773, 0.1373], ["O", "1a", 0.2939, 0.5526, 0.8727], ["O", "1a", 0.2999, 0.5591, 0.3832], ["O", "1a", 0.3417, 0.9788, 0.5006], ["O", "1a", 0.3511, 0.9564, 0.01], ["O", "1a", 0.4379, 0.7722, 0.684], ["O", "1a", 0.4612, 0.7522, 0.1928], ["O", "1a", 0.4808, 0.1815, 0.8179], ["O", "1a", 0.4924, 0.1754, 0.3099], ["O", "1a", 0.5633, 0.452, 0.5561], ["O", "1a", 0.5738, 0.4406, 0.0571], ["O", "1a", 0.7076, 0.8056, 0.8861], ["O", "1a", 0.7156, 0.8106, 0.3901], ["O", "1a", 0.7977, 0.0399, 0.1412], ["O", "1a", 0.808, 0.4504, 0.2523], ["O", "1a", 0.8265, 0.0466, 0.6458], ["O", "1a", 0.8275, 0.4453, 0.7567], ["O", "1a", 0.9671, 0.6919, 0.0608], ["O", "1a", 0.9795, 0.2852, 0.9337], ["O", "1a", 0.9858, 0.6834, 0.5573], ["O", "1a", 0.9874, 0.2875, 0.4392]], "relaxed_in": "r²SCAN", "starting_structure": "a calculated one from the Materials Project"}, "ground_state": {"method": "r²SCAN", "program": "dft", "energy_above_hull_meV_per_atom": 39, "magnetic_order": "none"}, "notes_on_the_results": {"notes": ["By Löwdin's projections, In1's p orbital along the axis of Vzz holds 0.36 electrons, and the two across it 0.39 each on average; In3's p orbital along the axis of Vzz holds 0.36 electrons, and the two across it 0.39 each on average; In6's p orbital along the axis of Vzz holds 0.37 electrons, and the two across it 0.40 each on average. These counts move charge from anions to cations, so they compare only between sites with like neighbours, and to about 0.03 electron. In our tests an imbalance of under 0.2 electron followed the gradient poorly.", "Where the asymmetry is near 1, Vzz's sign and axis say little."]}, "run_times": {"this_property": ["r²SCAN single point with electric field gradients (38 atoms, 100 k-points): 44 s on 16 vCPUs (AMD EPYC).", "r²SCAN single point (38 atoms, 100 k-points): 59 s on 16 vCPUs (AMD EPYC).", "Together these used 27 vCPU-minutes."]}}